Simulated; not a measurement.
{"formula": "CaPdGe", "space_group": "Pnma", "property": "relaxed structure and formation energy", "method": {"name": "r²SCAN", "program": "dft", "known_error": "On alloys and other crystals with few anions or none in our tests, it missed measured formation enthalpies by 0.05 eV per atom and volumes by 1.5% on average. Its competing phases and elements may have used any of our builds. Put on one zero, their energies agreed within 0.13 meV per atom in nine of ten, but about one magnetic run in fifty ended in another state."}, "notes": ["A learned potential took the relaxation's first steps, and DFT finished it. No distortion of lower symmetry was looked for, except any that an order of spins or orbitals brings, so the crystal may be unstable against one.", "The hull is built from a list of measured and predicted phases of these elements, in the same method. Most of those were relaxed by a learned potential and then loosely by DFT, which in a few left the potential's cell as it was.", "In our tests the cohesive energies of 22 transition metals missed by 0.4 eV per atom on average, and a compound carries its elements' errors in proportion.", "The states at the Fermi level are averaged over about 0.1 eV.", "The formation energy is relative to fcc Ca, fcc Pd (ferromagnetic in r²SCAN, unlike the real metal; the moments lower that metal by about 10 meV per Pd atom) and diamond Ge."], "structure": {"cell": {"a": 7.17, "b": 4.45, "c": 7.458}, "sites": [["Ca", "4c", 0.0077, 0.25, 0.1979], ["Pd", "4c", 0.3097, 0.25, 0.9116], ["Ge", "4c", 0.1866, 0.25, 0.5856]], "relaxed_in": "r²SCAN", "before_relaxation": {"source": "a calculated one from the Open Quantum Materials Database", "space_group": "Pnma", "cell": {"a": 7.198, "b": 4.487, "c": 7.524}, "sites": [["Ca", "4c", 0.0079, 0.25, 0.1963], ["Pd", "4c", 0.3057, 0.25, 0.9062], ["Ge", "4c", 0.1822, 0.25, 0.5814]]}}, "values": {"formation_energy_eV_per_atom": -0.805, "energy_above_hull_meV_per_atom": 27, "cohesive_energy_eV_per_atom": 4.16, "band_gap_eV": 0.0, "states_at_fermi_level_per_eV_per_atom": 0.48, "unenhanced_sommerfeld_coefficient_mJ_per_K2_per_mol_of_atoms": 1.14, "density_g_per_cm3": 6.12, "volume_Å3_per_atom": 19.83, "magnetic_order": "none", "dimensions_of_bonding": 3, "is_polar": false, "nearest_neighbours_Å": {"Pd–Ge": 2.58, "Ca–Pd": 3.03}, "neighbours": {"Ca": "6 Pd at 3.03 to 3.29 Å, 6 Ge at 3.08 to 3.23 Å and 4 Ca (2 at 3.67 and 2 at 3.70 Å)", "Pd": "4 Ge (2 at 2.58, 1 at 2.59 and 1 at 2.70 Å) and 6 Ca at 3.03 to 3.29 Å", "Ge": "4 Pd (2 at 2.58, 1 at 2.59 and 1 at 2.70 Å) and 6 Ca at 3.08 to 3.23 Å"}, "shortest_distances_of_other_pairs_Å": {"Ge–Ge": 3.71, "Pd–Pd": 3.76}, "lowest_mixture_of_other_formulas": [{"formula": "Ca5Pd6Ge6", "space_group": "Im-3m", "share_of_atoms": 0.567, "formation_energy_eV_per_atom": -0.825, "structure_is_from": "the Materials Project"}, {"formula": "Ca4Pd4Ge3", "space_group": "C2/c", "share_of_atoms": 0.367, "formation_energy_eV_per_atom": -0.847, "structure_is_by_analogy": true}, {"formula": "CaGe", "space_group": "Cmcm", "share_of_atoms": 0.067, "formation_energy_eV_per_atom": -0.757, "structure_is_from": "the Materials Project"}], "energy_above_that_mixture_meV_per_atom": 24}, "notes_on_the_results": {"notes": ["The crystal lies 27 meV per atom above another structure of this formula, one from OQMD in space group Imm2. That structure has a formation energy of −0.832 eV per atom and 19.8 Å³ per atom, and is listed with 6 atoms in its primitive cell. On its own mesh of k-points, that structure's gap is zero in r²SCAN.", "The relaxed crystal is itself among the listed phases, one built by analogy with a form of CaPtGe.", "No lower state came from starting with parallel or opposed spins."]}, "run_times": {"relaxation_and_ground_state": ["The learned potential PET-MAD, first guess at the structure, which DFT may not use (12 atoms): 10 s on 4 vCPUs (AMD EPYC).", "r²SCAN single point, 8 runs (12 atoms): from 10 s (160 k-points, light settings) to 29 s (144 k-points, spin-polarised, light settings) on 4 vCPUs (AMD EPYC), summing to 2.4 min.", "r²SCAN single point, 4 runs: from 11 s (12 atoms, 144 k-points, spin-polarised, light settings) to 15 s (24 atoms, 80 k-points, spin-polarised, light settings) on 16 vCPUs (AMD EPYC), summing to 54 s.", "r²SCAN relaxation (12 atoms, 160 k-points, 6 steps): 13 s on 16 vCPUs (AMD EPYC).", "r²SCAN single point with band energies (12 atoms, 180 k-points, bands at 190 k-points): 21 s on 16 vCPUs (Intel Xeon).", "Together these used 34 vCPU-minutes."]}}